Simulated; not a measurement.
{"material": "amorphous SiO₂/largely crystalline HfO₂ with an oxide layer of 75% Li and 25% Dy", "family": "dipole layers between amorphous silica and largely crystalline hafnia", "design": {"dopant": "Li", "codopant": "Dy", "share": 25}, "added_cations_1e14_per_cm2": {"Dy": 1.81, "Li": 5.44}, "method": "Learned potentials made this structure. NEP89 quenched the two films, and PET-MAD relaxed them, and then, with every mass set to 25 u, melted the middle of the stack at 5000 K, held it at 3200 K for 4.5 ps, cooled it to 1400 K in 9 ps and then to 100 K, and relaxed it. r²SCAN in our DFT code at 500 eV (PAW, Γ point, dipole correction) then relaxed it for up to 12 steps, towards 0.12 eV/Å. Atoms tagged 0 stayed where the potentials put them, and those tagged 2 moved as one body. The undoped stacks' and crystalline oxides' values were calculated beforehand in our DFT code, with the same PAW files. A threshold shift is the vacuum step of a blank, which is the same stack with a layer of HfO₂, less this stack's. The learned potential is poor for open 4f shells, so it melted Y in place of Dy, and only the DFT relaxation tells the two apart. There Dy is trivalent, with its 4f electrons held in the core, so their levels are left out of the gap.", "check_against_measurements": "This method missed its check: for six elements, differences between mean shifts were 0.32 V off, where 0.25 was allowed and predicting no change gives 0.44. That supports a large change's direction, and not its size. The other quantities are unchecked. Measured with Dy alone, in other stacks: about −0.25 V from a 1 nm cap, of which an unknown share reached the interface (Van Elshocht et al., Journal of Vacuum Science and Technology B 27, 209, 2009). No measured shift was compared for Li.", "limits": "There is no silicon channel, gate metal or fixed charge, and the layer was put at the interface by hand. The potentials have no explicit long-range electrostatics. PET-MAD's energies favour large dipoles more than r²SCAN's do, so it probably exaggerates differences between layers. The slab's free faces can set its gap. The melt's height is fixed by an assumed volume for each oxide, which the added thickness mostly repeats.", "note": "This is one small glass. Its step scatters from glass to glass by 0.6 to 1.2 V, depending on the layer, so only the mean of many is a prediction. A state's shares are as our DFT code divides it among the atoms, and another division would give other shares.", "caution": "Some of these results are doubtful; see the notes after them.", "zero_of_the_shifts": "The blank only adds HfO₂ to HfO₂, which should shift nothing, yet its vacuum step lies 0.26 ± 0.05 V from that of the stack with no layer, for an unknown cause. So the zero of these shifts is unsure by about that much, and those from the blank were mostly more negative than the measured ones.", "threshold_shift_of_all_cells_V": {"mean": -0.707, "standard_error": 0.075, "cells": 128, "mean_from_the_stack_with_no_layer": -0.443}, "r2SCAN": {"vacuum_step_hafnia_less_silica_eV": 0.191, "slab_gap_eV": 3.566, "highest_filled_state_shares": {"O": 0.93, "Si": 0.0, "Hf": 0.06, "Li": 0.0, "Dy": 0.01}, "lowest_empty_state_shares": {"O": 0.59, "Si": 0.4, "Hf": 0.0, "Li": 0.01, "Dy": 0.0}, "threshold_shift_V": -1.458, "largest_force_left_eV_per_angstrom": 0.216, "dopants": {"Dy": {"effective_coordination_number": 5.81, "oxygen_bond_angstrom": 2.298, "share_of_its_oxygens_on_Si": 0.77, "share_of_its_oxygens_on_Hf": 0.31}, "Li": {"effective_coordination_number": 2.84, "oxygen_bond_angstrom": 1.956, "share_of_its_oxygens_on_Si": 0.72, "share_of_its_oxygens_on_Hf": 0.39}}, "Si_O_Si_bridges": 40, "oxygens_on_one_Si": 16, "O_O_bonds": 0}, "structure_from_the_learned_potentials": {"cell_angstrom": [10.5, 10.5, 28.0], "elements": "O O Si O O O O O O Si Si O Si Si Si O O O Si O O O Si O O O Si Si O O Si O O O Si O Si O O Si O O O O O Si O Si O Si Si O O Si Si Si O O O O O Si O O O O Si Si O O O O Hf O O Hf Hf O O Hf O O O Hf O O O O O O O O O Hf O O O Hf Hf O O Hf O Hf O O Hf O Hf O Hf O O O Hf O Hf Hf O O O O O Hf Hf O Hf Hf Hf Hf O O O O O O Hf O O O O Hf O O Li O O Li O Li Li Li O Dy Li O O Dy", "tags": "01111011100000101111101111100001011011100010001001100011011011101101010121122121111122211211222211222111122221212111122222112112111111221122222211111111111111", "positions_angstrom": [[4.499, 5.243, 8.295], [2.027, 2.996, 10.02], [3.008, 7.539, 13.547], [4.79, 0.932, 15.272], [3.631, 8.513, 12.343], [5.368, 9.921, 8.125], [7.146, 4.886, 13.454], [0.125, 1.634, 12.286], [7.694, 7.78, 10.123], [0.792, 3.009, 8.946], [7.914, 2.068, 6.671], [8.447, 5.785, 8.804], [2.76, 0.124, 5.931], [0.438, 2.083, 6.161], [7.694, 6.168, 10.168], [2.792, 8.955, 5.517], [1.156, 5.275, 11.13], [6.938, 0.275, 12.896], [0.071, 5.991, 15.247], [8.518, 5.658, 11.428], [7.825, 8.328, 12.582], [0.823, 3.657, 5.776], [3.434, 8.276, 10.771], [6.221, 0.906, 10.153], [9.118, 9.984, 10.881], [8.046, 2.142, 11.372], [2.341, 4.141, 11.165], [3.788, 9.513, 8.318], [1.086, 4.467, 8.227], [6.609, 2.054, 5.666], [2.963, 7.455, 6.348], [6.256, 5.4, 10.265], [4.731, 3.863, 6.041], [5.484, 2.31, 12.317], [4.738, 5.729, 9.811], [4.02, 1.155, 5.512], [0.991, 6.875, 11.464], [8.648, 9.513, 14.712], [4.566, 7.287, 10.146], [8.201, 5.135, 7.347], [9.337, 1.757, 5.918], [6.716, 5.608, 6.778], [10.08, 7.612, 11.309], [8.079, 3.522, 7.375], [2.84, 0.066, 7.55], [6.01, 0.874, 8.54], [3.802, 4.852, 10.799], [5.057, 2.26, 6.198], [9.622, 5.495, 6.577], [9.604, 2.59, 11.547], [6.638, 1.378, 11.715], [3.342, 8.028, 7.825], [1.396, 0.926, 5.47], [5.08, 5.308, 6.766], [7.354, 9.374, 13.738], [8.63, 5.091, 12.939], [7.493, 1.018, 7.862], [2.65, 3.487, 12.585], [3.927, 6.232, 13.72], [1.676, 6.366, 6.365], [1.998, 7.623, 10.434], [3.232, 1.215, 15.263], [9.973, 2.808, 9.915], [4.261, 6.503, 5.968], [3.523, 9.65, 9.914], [0.186, 7.543, 15.847], [0.707, 5.04, 6.714], [8.693, 8.499, 11.211], [0.707, 1.94, 7.743], [1.511, 7.146, 12.962], [5.08, 1.998, 7.811], [2.294, 0.98, 13.974], [8.988, 4.626, 20.991], [4.197, 2.495, 17.838], [7.322, 10.037, 16.905], [3.736, 2.039, 22.096], [7.236, 2.04, 22.098], [9.361, 5.98, 14.115], [5.485, 5.988, 22.471], [1.916, 8.804, 16.638], [1.97, 9.936, 18.865], [1.838, 7.267, 18.041], [9.124, 7.466, 18.27], [9.026, 8.87, 16.622], [0.232, 8.762, 20.715], [8.989, 3.183, 22.52], [3.736, 8.761, 20.712], [9.053, 2.049, 18.494], [6.962, 2.373, 17.171], [3.74, 6.04, 20.512], [8.987, 4.874, 18.895], [5.566, 4.948, 18.816], [7.23, 8.76, 20.713], [8.98, 9.874, 20.998], [7.234, 6.041, 20.512], [8.981, 0.74, 22.47], [2.703, 0.304, 16.572], [0.15, 6.17, 18.434], [5.484, 9.878, 21.001], [7.24, 3.511, 20.704], [1.985, 3.181, 22.514], [0.28, 0.941, 18.367], [0.479, 2.642, 17.069], [5.515, 3.806, 16.968], [10.068, 5.259, 16.659], [0.236, 6.042, 20.511], [5.488, 4.628, 20.989], [5.484, 0.743, 22.477], [0.233, 7.285, 22.101], [9.019, 10.09, 18.845], [3.734, 7.286, 22.101], [2.676, 8.38, 14.864], [8.98, 8.429, 22.525], [5.727, 7.449, 18.347], [8.93, 3.43, 16.944], [1.803, 4.842, 18.876], [7.372, 6.244, 18.293], [0.234, 2.038, 22.094], [1.984, 5.986, 22.467], [3.738, 3.51, 20.702], [1.984, 0.739, 22.468], [0.232, 0.791, 20.511], [1.288, 5.051, 14.825], [7.394, 0.835, 18.43], [7.23, 7.285, 22.102], [6.066, 8.864, 14.585], [2.31, 3.403, 17.538], [1.984, 9.873, 20.996], [5.808, 8.773, 16.573], [3.862, 6.564, 18.378], [5.472, 10.369, 18.761], [2.019, 1.957, 18.891], [2.721, 2.784, 15.608], [0.192, 10.019, 16.826], [3.742, 0.791, 20.513], [1.984, 8.428, 22.523], [3.601, 0.644, 18.434], [9.247, 2.906, 15.137], [7.231, 0.791, 20.514], [0.236, 3.511, 20.7], [5.481, 8.432, 22.53], [1.988, 4.625, 20.989], [8.984, 5.988, 22.469], [5.487, 3.185, 22.515], [6.142, 1.754, 14.458], [3.691, 5.125, 17.014], [5.173, 3.904, 15.056], [10.422, 10.362, 12.253], [3.879, 8.381, 17.188], [8.663, 0.785, 9.699], [3.347, 1.646, 12.558], [3.204, 5.004, 15.124], [7.368, 7.457, 16.44], [5.06, 4.431, 13.022], [7.297, 5.923, 15.145], [9.663, 3.861, 12.589], [7.31, 4.888, 16.779], [0.811, 2.807, 14.233]]}, "structure_after_r2SCAN": {"cell_angstrom": [10.5, 10.5, 28.0], "elements": "O O Si O O O O O O Si Si O Si Si Si O O O Si O O O Si O O O Si Si O O Si O O O Si O Si O O Si O O O O O Si O Si O Si Si O O Si Si Si O O O O O Si O O O O Si Si O O O O Hf O O Hf Hf O O Hf O O O Hf O O O O O O O O O Hf O O O Hf Hf O O Hf O Hf O O Hf O Hf O Hf O O O Hf O Hf Hf O O O O O Hf Hf O Hf Hf Hf Hf O O O O O O Hf O O O O Hf O O Li O O Li O Li Li Li O Dy Li O O Dy", "tags": "01111011100000101111101111100001011011100010001001100011011011101101010121122121111122211211222211222111122221212111122222112112111111221122222211111111111111", "positions_angstrom": [[4.499, 5.243, 8.295], [2.015, 3.006, 10.023], [3.058, 7.486, 13.551], [4.585, 0.553, 15.602], [3.678, 8.46, 12.351], [5.368, 9.921, 8.125], [7.085, 4.931, 13.376], [0.053, 1.629, 12.254], [7.72, 7.812, 10.032], [0.792, 3.009, 8.946], [7.914, 2.068, 6.671], [8.447, 5.785, 8.804], [2.76, 0.124, 5.931], [0.438, 2.083, 6.161], [7.677, 6.206, 10.14], [2.792, 8.955, 5.517], [1.145, 5.307, 11.134], [6.872, 0.297, 12.808], [-0.009, 5.986, 15.11], [8.515, 5.703, 11.379], [7.785, 8.359, 12.458], [0.823, 3.657, 5.776], [3.454, 8.275, 10.779], [6.24, 0.862, 10.122], [9.153, 10.002, 10.779], [7.983, 2.186, 11.332], [2.319, 4.165, 11.166], [3.788, 9.513, 8.318], [1.086, 4.467, 8.227], [6.609, 2.054, 5.666], [2.963, 7.455, 6.348], [6.253, 5.419, 10.24], [4.731, 3.863, 6.041], [5.344, 2.308, 12.109], [4.729, 5.735, 9.809], [4.02, 1.155, 5.512], [0.997, 6.905, 11.486], [8.525, 9.538, 14.607], [4.571, 7.298, 10.115], [8.201, 5.135, 7.347], [9.337, 1.757, 5.918], [6.716, 5.608, 6.778], [10.096, 7.654, 11.306], [8.079, 3.522, 7.375], [2.84, 0.066, 7.55], [6.01, 0.874, 8.54], [3.778, 4.865, 10.78], [5.057, 2.26, 6.198], [9.622, 5.495, 6.577], [9.546, 2.597, 11.511], [6.576, 1.404, 11.668], [3.342, 8.028, 7.825], [1.396, 0.926, 5.47], [5.08, 5.308, 6.766], [7.272, 9.386, 13.606], [8.576, 5.1, 12.871], [7.493, 1.018, 7.862], [2.612, 3.493, 12.574], [3.895, 6.118, 13.661], [1.676, 6.366, 6.365], [2.011, 7.636, 10.452], [3.092, 1.099, 15.168], [9.953, 2.802, 9.885], [4.261, 6.503, 5.968], [3.525, 9.649, 9.916], [0.176, 7.496, 15.728], [0.707, 5.04, 6.714], [8.706, 8.528, 11.134], [0.707, 1.94, 7.743], [1.526, 7.186, 12.986], [5.08, 1.998, 7.811], [2.42, 0.842, 13.749], [8.787, 4.62, 20.761], [4.071, 2.44, 17.661], [7.05, 10.138, 16.648], [3.536, 2.033, 21.867], [7.036, 2.034, 21.869], [9.298, 6.049, 13.983], [5.285, 5.982, 22.242], [1.715, 8.832, 16.551], [1.689, 9.932, 18.662], [1.734, 7.259, 17.899], [8.95, 7.45, 18.098], [8.731, 8.941, 16.562], [0.032, 8.757, 20.485], [8.788, 3.178, 22.291], [3.535, 8.756, 20.482], [8.91, 2.036, 18.25], [6.799, 2.395, 16.944], [3.54, 6.034, 20.283], [8.798, 4.882, 18.666], [5.349, 4.978, 18.632], [7.03, 8.755, 20.484], [8.78, 9.869, 20.768], [7.034, 6.036, 20.283], [8.781, 0.734, 22.241], [2.231, 0.427, 16.404], [-0.02, 6.168, 18.219], [5.283, 9.872, 20.772], [7.04, 3.506, 20.475], [1.785, 3.176, 22.285], [0.154, 0.943, 18.114], [0.349, 2.636, 16.772], [5.334, 3.816, 16.82], [9.902, 5.246, 16.47], [0.036, 6.037, 20.282], [5.288, 4.622, 20.76], [5.284, 0.737, 22.248], [0.032, 7.279, 21.872], [8.755, 10.059, 18.575], [3.534, 7.28, 21.871], [2.886, 8.254, 14.95], [8.78, 8.424, 22.296], [5.408, 7.424, 17.935], [8.749, 3.448, 16.752], [1.639, 4.822, 18.633], [7.162, 6.305, 18.062], [0.034, 2.033, 21.865], [1.783, 5.98, 22.238], [3.538, 3.504, 20.473], [1.784, 0.734, 22.238], [0.032, 0.785, 20.282], [1.143, 4.962, 14.685], [7.199, 0.87, 18.233], [7.03, 7.28, 21.872], [5.928, 8.86, 14.338], [2.175, 3.341, 17.343], [1.783, 9.868, 20.766], [5.459, 8.971, 16.286], [3.66, 6.499, 18.21], [5.358, 10.393, 18.629], [1.862, 1.926, 18.677], [2.664, 2.709, 15.406], [-0.029, 9.966, 16.651], [3.542, 0.785, 20.284], [1.784, 8.423, 22.294], [3.455, 0.503, 18.17], [9.049, 2.909, 14.951], [7.031, 0.786, 20.285], [0.036, 3.506, 20.471], [5.281, 8.427, 22.3], [1.788, 4.62, 20.76], [8.784, 5.982, 22.24], [5.286, 3.18, 22.286], [6.082, 1.712, 15.006], [3.546, 5.093, 16.763], [5.152, 3.526, 14.898], [10.511, 10.354, 12.075], [3.632, 8.923, 17.295], [8.615, 0.808, 9.66], [3.361, 1.692, 12.398], [2.992, 4.88, 14.895], [7.181, 7.56, 16.283], [5.05, 4.341, 12.967], [7.256, 6.099, 15.002], [9.617, 3.877, 12.524], [7.112, 4.937, 16.581], [0.67, 2.76, 14.196]]}, "notes_on_the_results": {"known_limit": "Where our DFT code holds a lanthanide's 4f shell in the core, it uses pslibrary's PAW files with an added f projector. That projector was set by agreement with VASP, so a repeat in VASP isn't wholly independent. "}, "run_times": ["melt and quench of 2 cells with the learned potential PET-MAD, 64 runs (158 atoms): 2,567 to 4,824 s each on 4 vCPUs (AMD EPYC, Intel Xeon).", "r²SCAN relaxation in our DFT code, 128 runs (158 atoms): 110 to 700 s each on 16 vCPUs (AMD EPYC, Intel Xeon).", "HSE06 single point in our DFT code, 4 runs (158 atoms): 462 to 659 s each on 16 vCPUs (AMD EPYC)."]}